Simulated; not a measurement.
{"formula": "In3SI7", "space_group": "P3m1", "property": "electric field gradients and quadrupole couplings", "method": {"name": "r²SCAN+rVV10", "program": "dft", "known_error": "In our tests on 74 crystals, 83 quadrupole couplings of various elements lay typically 10% from the measured ones, and within 25% four times in five, though small ones can be far off."}, "notes": ["The gradients are for atoms at rest. Vzz is the tensor's principal value of largest size. A coupling is the size of eQVzz/h, for the isotope's tabulated quadrupole moment Q (Stone, IAEA, INDC(NDS)-0833, 2021). A site's number counts its element's sites in the structure's order.", "Spin–orbit coupling is left out, which can move the gradients at and beside In and I. In our tests it moved some heavy elements' by next to nothing, and Bi's in Bi₂Se₃ by over half.", "The remaining notes are on the crystal's structure and ground state.", "The gap of a halide in r²SCAN+rVV10 is typically 25 to 35% too narrow, by our tests.", "With spin–orbit coupling a gap in r²SCAN+rVV10 is usually too narrow, so it needn't be nearer the real one than the gap without."], "values": {"sites": {"In": {"Vzz_1e21_V_per_m2": -3.02, "asymmetry": 0.12, "isotope": "115In", "quadrupole_coupling_size_MHz": 56.4, "highest_NQR_line_MHz": 9.38}, "S": {"Vzz_1e21_V_per_m2": -6.81, "asymmetry": 0.0, "isotope": "33S", "quadrupole_coupling_size_MHz": 11.4, "highest_NQR_line_MHz": 5.72}, "I1": {"Vzz_1e21_V_per_m2": -8.03, "asymmetry": 0.0, "Vzz_axis": "along c", "isotope": "127I", "quadrupole_coupling_size_MHz": 134, "highest_NQR_line_MHz": 40.1}, "I2": {"Vzz_1e21_V_per_m2": -46.6, "asymmetry": 0.38, "Vzz_axis": "at 89° to its shortest bond (to In)", "isotope": "127I", "quadrupole_coupling_size_MHz": 775, "highest_NQR_line_MHz": 226}, "I3": {"Vzz_1e21_V_per_m2": -45.6, "asymmetry": 0.05, "Vzz_axis": "at 88° to its shortest bond (to In)", "isotope": "127I", "quadrupole_coupling_size_MHz": 758, "highest_NQR_line_MHz": 227}}}, "structure": {"cell": {"a": 8.185, "c": 6.774}, "sites": [["In", "3d", 0.1549, 0.8451, 0], ["S", "1a", 0, 0, 0.1958], ["I", "1b", "1/3", "2/3", 0.7444], ["I", "3d", 0.5009, 0.4991, 0.2376], ["I", "3d", 0.8328, 0.1672, 0.7298]], "relaxed_in": "r²SCAN+rVV10", "starting_structure": "a calculated one from the Alexandria database"}, "ground_state": {"method": "r²SCAN+rVV10", "program": "dft", "energy_above_hull_meV_per_atom": 21, "magnetic_order": "none"}, "notes_on_the_results": {"notes": ["By Löwdin's projections, I1's p orbital along the axis of Vzz holds 1.77 electrons, and the two across it 1.68 each on average; I2's p orbital along the axis of Vzz holds 1.94 electrons, and the two across it 1.62 each on average; I3's p orbital along the axis of Vzz holds 1.94 electrons, and the two across it 1.63 each on average. These counts move charge from anions to cations, so they compare only between sites with like neighbours, and to about 0.03 electron. In our tests such counts followed large changes of a gradient, but not always those of about 10%."]}, "run_times": {"this_property": ["r²SCAN+rVV10 single point with electric field gradients (11 atoms, 150 k-points): 58 s on 4 vCPUs (Intel Xeon).", "r²SCAN+rVV10 single point (11 atoms, 150 k-points): 78 s on 4 vCPUs (Intel Xeon).", "Together these used 9.1 vCPU-minutes."]}}